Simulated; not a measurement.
{"formula": "SrYbI4", "space_group": "P2/m", "property": "refractive index and optical absorption", "method": {"name": "r²SCAN with spin–orbit coupling, by independent particles, with the shift that would give HSE06's gap without the coupling, and without excitons, local fields or phonons", "program": "dft", "known_error": "We have no test on compounds of ytterbium, and in our tests on 54 other crystals with direct gaps over 1.2 eV, it missed the refractive index measured below the gap by 3% on average."}, "notes": ["Each transition is smeared by 0.1 eV, which limits how well an onset is placed.", "HSE06 puts ytterbium's filled 4f levels too high, so a gap that starts from them is too narrow, and far too narrow with the coupling.", "The remaining notes are on the crystal's structure and ground state.", "r²SCAN binds trivalent Yb too weakly, by about 0.6 eV for each Yb atom beyond its usual error, and divalent YbCl₂ by 0.4, in our tests against measurement.", "r²SCAN puts ytterbium's filled 4f states too high, so the real gap may be much wider than r²SCAN's.", "The ground state's two gaps alone don't show whether spin–orbit coupling has inverted the bands.", "With spin–orbit coupling a gap in r²SCAN+rVV10 is usually too narrow, unless the bands are inverted, so it needn't be nearer the real one than the gap without."], "caution": "Some of these results are doubtful; see the notes after them.", "structure": {"cell": {"a": 7.48, "b": 4.565, "c": 7.965, "beta": 110.44}, "sites": [["Sr", "1a", 0, 0, 0], ["Yb", "1f", 0, 0.5, 0.5], ["I", "2m", 0.2531, 0, 0.7373], ["I", "2n", 0.2584, 0.5, 0.2663]], "relaxed_in": "r²SCAN+rVV10", "starting_structure": "a calculated one from the Alexandria database"}, "values": {"refractive_index_at_long_wavelengths": 1.87, "electronic_permittivity": 3.51, "refractive_index_at_589_nm": 1.95, "refractive_index_at_589_nm_by_polarisation": {"perpendicular to the bc plane": 1.88, "along c": 1.99, "along b": 1.99}, "birefringence_at_long_wavelengths": 0.062, "birefringence_at_589_nm": 0.109, "abbe_number": null, "onset_of_direct_absorption_at_1_per_μm_eV": 2.55, "onset_above_band_gap_eV": 0.01, "onset_of_direct_absorption_at_10_per_μm_eV": 6.74, "direct_absorption_at_589_nm_per_μm": 0, "efficiency_of_an_ideal_solar_cell_0.5_μm_thick_by_direct_absorption_percent": 11.2}, "ground_state": {"method": "r²SCAN+rVV10", "program": "dft", "energy_above_hull_meV_per_atom": 16, "magnetic_order": "none"}, "notes_on_the_results": {"notes": ["The shift to HSE06's gap, of 2.16 eV, is probably set by d or f levels. It would then be false for the other transitions, and this spectrum far from the real one.", "Every transition is moved up by 2.16 eV, which without the coupling would make the least direct gap 3.07 eV, as in HSE06. The coupling narrows r²SCAN's least direct gap by 0.52 eV, to 0.39 eV, which the shift makes 2.55 eV. It narrows r²SCAN's band gap by 0.52 eV, and the same change turns the 3.06 eV in HSE06 into 2.54 eV.", "Some polarisation reaches 1 per μm at 2.55 eV, and at 2.64 eV all of them do, a spread of 0.09 eV. The first polarisation lies along b and the last perpendicular to the bc plane, 90° apart.", "Up to 10 eV, the mean ε₂, smoothed by 0.1 eV, has peaks of 0.85 at 2.9 eV and 6.8 at 9.5 eV.", "The mean index rises by 0.1566 from 656 to 486 nm, for an Abbe number of 6.1, which doesn't count, since the crystal absorbs at or near those wavelengths.", "Sunlight (AM1.5G) offers 5.8 mA/cm² above the band gap of 2.54 eV, of which a film 500 nm thick on a mirror, with no reflection at its front, absorbs 5.5. With only the radiative loss of a perfect absorber with that gap, a film's efficiency would be 11.2%. That is as uncertain as the absorption near the edge.", "Without the coupling, by the same functional and shift, absorption would reach 1 per μm at 3.08 eV, which is 0.02 eV above its band gap of 3.06 eV; the spread between polarisations would be 0.12 eV; the index at 589 nm would be 1.90; the Abbe number would be 19.9; a film's efficiency would be 3.5%.", "Local fields would lower the index and the absorption most for light polarised perpendicular to its layers. In our tests on four layered semiconductors, that index less the one within the layers was 0.2 to 0.6 too high, so a large birefringence may be half the real one, and a small one many times too small or of the wrong sign. The shift exceeds the unshifted direct gap with the coupling, so the strength of the absorption near the edge is uncertain. r²SCAN misplaces the f levels of Yb, so the transitions from or to them are unreliable."]}, "run_times": {"this_property": ["r²SCAN single point, 2 runs (6 atoms): 5 s (36 k-points) and 15 s (150 k-points) on 4 vCPUs.", "r²SCAN single point with band energies (6 atoms, 96 k-points, bands at 134 k-points): 12 s on 16 vCPUs (Intel Xeon).", "r²SCAN single point with band energies (6 atoms, 96 k-points, bands at 11 k-points): 14 s on 4 vCPUs (Intel Xeon).", "HSE06 single point with band energies (6 atoms, 54 k-points, bands at 6 k-points): 95 s on 16 vCPUs (Intel Xeon).", "r²SCAN+SOC single point with band energies (6 atoms, 54 k-points, with a search for the band edges over many further k-points): 8 s on 16 vCPUs (AMD EPYC).", "r²SCAN+SOC single point with independent-particle optics (6 atoms, 180 k-points, 1,440-point k-mesh for the optics, 106 empty bands): 51 min on 16 vCPUs (Intel Xeon).", "r²SCAN single point with independent-particle optics (6 atoms, 180 k-points, 1,440-point k-mesh for the optics, 104 bands): 75 s on 16 vCPUs (Intel Xeon).", "r²SCAN single point with independent-particle optics (6 atoms, 120 k-points, 60-point k-mesh for the optics, 104 bands, k·p interpolation between the k-points): 74 s on 4 vCPUs (Intel Xeon).", "Together these used 14 vCPU-hours."]}}